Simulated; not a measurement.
{"formula": "CsCd2MnI8", "space_group": "P-1", "property": "Bader charges", "method": {"name": "r²SCAN+U+rVV10 (U = 1.7 eV on Mn), with Bader's analysis of the density", "program": "our DFT code", "known_error": "In our tests on over 100 crystals, our DFT code's and VASP's mean charges of an element differed by 0.01 e in the median, and by about 0.3 e at most, in perchlorates, where our DFT code's match a calculation with all the electrons."}, "notes": ["Sites are numbered by element in the order of the structure's list, and are given only where an element's atoms differ by 0.05 e or more.", "A Bader charge is not an oxidation state: in a salt it's usually smaller, and in an alloy it also counts how the atoms share the space.", "Our own script averages the atoms' charges, and gives any maximum of the density on a bond between two like atoms of a non-metal or metalloid to those atoms.", "The values leave out spin–orbit coupling.", "The remaining notes are on the crystal's structure and ground state.", "In our tests on five chlorides and bromides, the gap in r²SCAN with a U was up to 1.5 eV too narrow.", "With spin–orbit coupling a gap in r²SCAN+U+rVV10 is usually too narrow, so it needn't be nearer the real one than the gap without.", "r²SCAN+U+rVV10 can choose the wrong magnetic order, or give one to a crystal that really has none."], "caution": "The crystal's structure or ground state is in some doubt; see the notes after the results.", "structure": {"cell": {"a": 7.029, "b": 7.589, "c": 10.109, "alpha": 93.21, "beta": 100.22, "gamma": 111.57}, "sites": [["Cs", "1a", 0, 0, 0], ["Cd", "2i", 0.3702, 0.7753, 0.6928], ["Mn", "1b", 0, 0, 0.5], ["I", "2i", 0.1436, 0.732, 0.419], ["I", "2i", 0.2715, 0.2862, 0.3418], ["I", "2i", 0.3275, 0.1424, 0.726], ["I", "2i", 0.2729, 0.6397, 0.9287]], "relaxed_in": "r²SCAN+U+rVV10 (U = 1.7 eV on Mn)", "starting_structure": "a calculated one from the Alexandria database"}, "values": {"mean_charges_e": {"Cs": 0.84, "Cd": 0.83, "Mn": 1.2, "I": -0.46}, "charges_of_unlike_sites_e": {"I1": -0.41, "I2": -0.52, "I3": -0.43, "I4": -0.49}, "mean_basin_volumes_Å3": {"Cs": 42.3, "Cd": 22.6, "Mn": 12.9, "I": 48.4}}, "ground_state": {"method": "r²SCAN+U+rVV10", "program": "our DFT code", "energy_above_hull_meV_per_atom": 105, "magnetic_order": "ferromagnetic", "kind_of_order_is_decided_in_this_method": false}, "notes_on_the_results": {"notes": ["The remaining notes are on the crystal's structure and ground state.", "The crystal's relaxation moved far from the starting structure.", "The crystal's strongest bonds, judged by their lengths, formed layers before its relaxation, and now form a three-dimensional network.", "The magnetic order is undecided, since the lowest states are too close to rank with confidence.", "The gap depends on the order: in r²SCAN+U+rVV10 and on the same k-points, another state, with opposed spins and no net moment, has a gap that is 0.10 eV wider."]}, "run_times": {"this_property": ["Our DFT code, r²SCAN+U+rVV10 single point with Bader charges (12 atoms, 96 k-points, spin-polarised): 1.8 min on 16 vCPUs (Intel Xeon)."]}}